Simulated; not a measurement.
{"formula": "In2HfF6", "space_group": "P-3m1", "property": "electric field gradients and quadrupole couplings", "method": {"name": "r²SCAN+rVV10", "program": "dft", "known_error": "In our tests on 74 crystals, 83 quadrupole couplings of various elements lay typically 10% from the measured ones, and within 25% four times in five, though small ones can be far off."}, "notes": ["The gradients are for atoms at rest. Vzz is the tensor's principal value of largest size. A coupling is the size of eQVzz/h, for the isotope's tabulated quadrupole moment Q (Stone, IAEA, INDC(NDS)-0833, 2021).", "Spin–orbit coupling is left out, which can move the gradients at and beside In and Hf. In our tests it moved some heavy elements' by next to nothing, and Bi's in Bi₂Se₃ by over half.", "The remaining notes are on the crystal's structure and ground state.", "The gap of a halide in r²SCAN+rVV10 is typically 25 to 35% too narrow, by our tests."], "caution": "The crystal's structure or ground state is in some doubt; see the notes after the results.", "values": {"sites": {"In": {"Vzz_1e21_V_per_m2": -4.14, "asymmetry": 0.0, "Vzz_axis": "along c", "isotope": "115In", "quadrupole_coupling_size_MHz": 77.3, "highest_NQR_line_MHz": 12.9}, "Hf": {"Vzz_1e21_V_per_m2": 3.39, "asymmetry": 0.0, "isotope": "177Hf", "quadrupole_coupling_size_MHz": 276, "highest_NQR_line_MHz": 59.2}, "F": {"Vzz_1e21_V_per_m2": 4.83, "asymmetry": 0.24}}}, "structure": {"cell": {"a": 6.083, "c": 4.861}, "sites": [["In", "2d", "1/3", "2/3", 0.5746], ["Hf", "1a", 0, 0, 0], ["F", "6i", 0.1567, 0.8433, 0.234]], "relaxed_in": "r²SCAN+rVV10", "starting_structure": "a calculated one from the Alexandria database"}, "ground_state": {"method": "r²SCAN+rVV10", "program": "dft", "energy_above_hull_meV_per_atom": 69, "magnetic_order": "none"}, "notes_on_the_results": {"notes": ["By Löwdin's projections, In's p orbital along the axis of Vzz holds 0.24 electrons, and the two across it 0.22 each on average. These counts move charge from anions to cations, so they compare only between sites with like neighbours, and to about 0.03 electron. In our tests an imbalance of under 0.2 electron followed the gradient poorly.", "The remaining notes are on the crystal's structure and ground state.", "Started from a learned potential's guess instead, DFT relaxes the crystal into another form, with space group P-3m1 and 20.07 Å³ per atom, which is 3 meV per atom lower.", "Another structure of this formula, one from Alexandria in space group C2/m, lies 6 meV per atom below the crystal."]}, "run_times": {"this_property": ["r²SCAN+rVV10 single point with electric field gradients (9 atoms, 252 k-points): 14 s on 4 vCPUs (AMD EPYC).", "r²SCAN+rVV10 single point (9 atoms, 252 k-points): 15 s on 4 vCPUs (AMD EPYC).", "Together these used 1.9 vCPU-minutes."]}}